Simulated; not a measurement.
{"formula": "Be4Si2O7(OH)2", "space_group": "Cmc2_1", "property": "the thermal expansion, the Grüneisen parameter, and the volume and bulk modulus when warm", "method": {"name": "quasi-harmonic phonons, starting from the crystal as relaxed in r²SCAN", "program": "The DFT code; the learned potential PET-OMAD; the learned potential PET-MAD; the learned potential PET-OMat", "settings": {"functional": "r2SCAN", "axes": false}, "run_in": "r²SCAN", "by_quantity": ["bulk modulus: r²SCAN, Reuss's bound at 300 K", "Grüneisen parameter: r²SCAN, quasi-harmonic to first order, at 300 K", "heat capacity: r²SCAN, quasi-harmonic to first order, at constant pressure, with the electrons' part, if any, at 300 K", "linear thermal expansion: r²SCAN, quasi-harmonic to first order, at 300 K; a mean over directions", "mean linear thermal expansion: r²SCAN, quasi-harmonic to first order; a mean over directions"], "in_general": "Phonons at a few wavevectors are calculated with the crystal pulled and pushed, after relaxing it in the chosen functional. Grüneisen's relation gives the expansion, at the volume of 0 K. Further anharmonicity and magnetic disorder are left out. For 50 simple crystals at 300 K, PBEsol and r²SCAN were typically 5–10% off measurement, and one time in ten a quarter off (Adachi, 2009; Corruccini and Gniewek, 1961; others). The DFT code gives the forces and stresses. Our own scripts take the compliance and the phonons by finite differences, and sum over the modes. Learned potentials, on structures that they relaxed, usually guide the choice of wavevectors and swelling.", "caveats": ["Learned potentials only chose its wavevectors and screened its stability.", "This first-order formula was chosen here over the full quasi-harmonic one because it matched measured expansions better, and this crystal may have been among those compared."]}, "caution": "Some of these results are doubtful; see the notes after them.", "values": {"mean_linear_thermal_expansion_at_300_K_by_r²SCAN_in_10⁻⁶/K": 6.3, "mean_linear_thermal_expansion_from_300_to_1000_K_by_r²SCAN_in_10⁻⁶/K": 9.7, "mean_Grüneisen_parameter_at_300_K_by_r²SCAN": 0.58, "thermal_pressure_coefficient_at_300_K_by_r²SCAN_in_MPa/K": 1.41, "Reuss_bulk_modulus_at_300_K_by_r²SCAN_in_GPa": "74.2 (and 72.8 at 0 K without vibrations)", "heat_capacity_at_constant_pressure_at_300_K_by_r²SCAN_in_J/(K·mol_of_atoms)": 13.3, "volume_at_300_K_with_vibrations_by_r²SCAN_in_Å³_per_atom": "9.04 (and 8.89 without them)", "mean_linear_thermal_expansion_at_300_K_in_the_full_quasi-harmonic_approximation_by_r²SCAN_in_10⁻⁶/K": 6.4, "share_of_the_positive_part_of_the_expansion_at_300_K_that_modes_with_a_negative_Grüneisen_parameter_cancel_by_r²SCAN_in_%": 1}, "structure": {"cell": {"a": 8.703, "b": 15.224, "c": 4.564}, "sites": [["Be", "8b", 0.1723, 0.0528, 0], ["Be", "8b", 0.1737, 0.2797, 0.4949], ["H", "4a", 0, 0.1336, 0.7932], ["H", "4a", 0, 0.1997, 0.2804], ["Si", "8b", 0.1749, 0.3859, 0.9966], ["O", "4a", 0, 0.089, 0.9438], ["O", "4a", 0, 0.2439, 0.433], ["O", "4a", 0, 0.4159, 0.9345], ["O", "8b", 0.2065, 0.2905, 0.8448], ["O", "8b", 0.2085, 0.0429, 0.3499], ["O", "8b", 0.2098, 0.3757, 0.345]], "relaxed_in": "r²SCAN", "starting_structure": "a measured one from the Crystallography Open Database"}, "notes_on_the_results": {"notes": ["Thermal expansion, quasi-harmonic to first order, in the DFT code with r²SCAN. The phonons are frozen waves at one special wavevector, in a supercell of 68 atoms, with the crystal pulled and pushed by up to 0.8%. The wavevectors were chosen by the learned potentials PET-OMAD and PET-MAD, which give 7.9 and 7.4 × 10⁻⁶/K for the mean coefficient, on structures that the potentials relaxed and DFT didn't. In our tests on smaller cells such a set typically missed a denser one's mean coefficient by 1%, and one time in ten by 4%.", "At 300 K the mean linear coefficient is 6.3 × 10⁻⁶/K. The mean coefficient is 1.1 at 100 K, 3.8 at 200 K, 8.1 at 400 K, 9.2 at 500 K, 10.4 at 700 K, 11.1 at 1000 K and 11.4 at 1300 K, and averages 9.7 from 300 to 1000 K. The modes and the stiffness are kept as at 0 K, so a real crystal's coefficient usually rises further when hot.", "At 300 K the coefficient is the mean Grüneisen parameter, 0.58, times the heat capacity, 2.45 J/(K cm³), over three times the bulk modulus, 74.0 GPa by Reuss's bound, all at the volume that zero-point motion gives at 0 K. The first two multiply to the thermal pressure coefficient, by which the pressure rises at fixed volume: 1.41 MPa/K. The full quasi-harmonic approximation, which lets the crystal soften as it swells and here, as a simplification, takes each frequency as a straight line in the strain, gives 6.4 × 10⁻⁶/K, and in insulators tends to overshoot.", "The lowest third of the modes, at 280 cm⁻¹ on average and with 73% of their kinetic energy on O, have a Grüneisen parameter of 0.39, and add 2.3 × 10⁻⁶/K to the mean coefficient. For the middle third (596 cm⁻¹, 49% on O) those are 0.87 and 3.2, and for the highest (1268 cm⁻¹, 37% on O) 0.58 and 0.8. In our test, a finer set of wavevectors typically moved such a parameter by under 0.1, but by up to 0.4, and a frequency by up to 6%. Modes with a negative Grüneisen parameter cancel under 1% of what the rest adds.", "Zero-point motion changes the static crystal's volume by +1.44%, and warming to 300 K by a further +0.24%, which makes 9.04 Å³ per atom. That takes the bulk modulus from the static crystal's 72.8 GPa to 74.2. The heat capacity at 300 K is 13.3 J/(K·mol of atoms) at constant volume, and 13.3 at constant pressure.", "The calculated modes' frequencies follow, in cm⁻¹ at the volume of 0 K, with each one's Grüneisen parameter under an even pressure in brackets. At q = (0, 0, 1/2): 2 × 165 (0.27), 2 × 166 (0.27), 2 × 182 (0.28), 2 × 191 (0.66), 2 × 201 (1.13), 2 × 246 (0.38), 2 × 253 (0.58), 2 × 262 (0.31), 2 × 273 (0.68), 2 × 294 (0.69), 2 × 319 (0.06), 2 × 328 (−0.11), 2 × 349 (0.45), 2 × 360 (0.17), 2 × 361 (0.43), 2 × 396 (−0.02), 2 × 415 (0.25), 2 × 428 (0.20), 2 × 436 (0.50), 2 × 471 (0.46), 2 × 482 (0.28), 2 × 513 (1.22), 2 × 527 (1.63), 2 × 539 (0.72), 2 × 561 (2.29), 2 × 599 (0.69), 2 × 610 (0.59), 2 × 654 (0.80), 2 × 667 (1.18), 2 × 683 (1.10), 2 × 707 (1.03), 2 × 734 (0.92), 2 × 757 (0.80), 2 × 764 (0.89), 2 × 768 (0.90), 2 × 788 (0.86), 2 × 790 (0.54), 2 × 807 (0.75), 2 × 855 (0.73), 2 × 878 (0.62), 2 × 902 (0.50), 2 × 944 (0.43), 2 × 976 (0.43), 2 × 989 (0.39), 2 × 992 (0.37), 2 × 1042 (0.39), 2 × 1080 (0.25), 2 × 1130 (0.33), 2 × 1162 (0.27), 2 × 3711 (−0.27), 2 × 3736 (−0.22). Here q is in the reciprocal axes of the conventional cell.", "In DFT the crystal is stable at the wavevectors that were calculated, near the volume that zero-point motion gives it, and hasn't been tested elsewhere. It is stable throughout the zone in the learned potentials PET-OMAD, PET-MAD and PET-OMat, on structures that the potentials relaxed and DFT didn't. Left out are defects, melting and other changes of phase, and any anharmonicity beyond the modes' shift with strain."], "on_the_method": {"caveats": ["The wavevectors were chosen by the learned potentials PET-OMAD and PET-MAD, which give 7.9 and 7.4 × 10⁻⁶/K for the mean coefficient, on structures that the potentials relaxed and DFT didn't. In our tests on smaller cells such a set typically missed a denser one's mean coefficient by 1%, and one time in ten by 4%.", "For the middle third (596 cm⁻¹, 49% on O) those are 0.87 and 3.2, and for the highest (1268 cm⁻¹, 37% on O) 0.58 and 0.8. In our test, a finer set of wavevectors typically moved such a parameter by under 0.1, but by up to 0.4, and a frequency by up to 6%."]}}, "run_times": {"this_calculation": ["The learned potential PET-OMAD, relaxation, and quasi-harmonic phonons in supercells (34-atom unit cell): 1.7 min on 16 vCPUs (Intel Xeon).", "The learned potential PET-MAD, relaxation, and quasi-harmonic phonons in supercells (34-atom unit cell): 3.0 min on 16 vCPUs (AMD EPYC).", "The learned potential PET-OMat, relaxation, and quasi-harmonic phonons in supercells (34-atom unit cell): 97 s on 16 vCPUs (Intel Xeon).", "r²SCAN single point, 64 runs (34 atoms, 72 k-points): 14 to 22 s each on 4 vCPUs (AMD EPYC), summing to 16 min.", "r²SCAN single point, 56 runs (68 atoms, 3×3×3 k-mesh): 14 to 31 s each on 16 vCPUs, summing to 16 min.", "Together these used 7.0 vCPU-hours."]}}